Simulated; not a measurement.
{"formula": "Pb2V3O9", "space_group": "Cc", "property": "altermagnetism and spin splitting", "method": {"name": "r²SCAN+U (U = 1 eV on V)", "program": "dft", "known_error": "Its classing of a given order agreed with a second analysis for all 137 antiferromagnets in our tests, so it is as sure as the calculated order and structure."}, "notes": ["The values leave out spin–orbit coupling.", "The remaining notes are on the crystal's structure and ground state.", "r²SCAN+U can choose the wrong magnetic order, or give one to a crystal that really has none.", "A U can give moments to a compound with one d electron that really has none, as it does the metal SrVO₃, and VO₂, whose ions really pair."], "values": {"is_altermagnet": false, "largest_spin_moment_within_a_sphere_μB": 0.71, "best_other_order_less_best_altermagnet_meV_per_magnetic_atom": -0.7}, "structure": {"cell": {"a": 7.636, "b": 16.373, "c": 7.039, "beta": 119.46}, "sites": [["Pb", "4a", 0.0112, 0.0473, 0.0304], ["Pb", "4a", 0, 0.3795, 0.5], ["V", "4a", 0.0477, 0.4197, 0.0172], ["V", "4a", 0.3284, 0.2554, 0.2998], ["V", "4a", 0.537, 0.3388, 1.0073], ["O", "4a", 0.1499, 0.0974, 0.7269], ["O", "4a", 0.2064, 0.4789, 0.9799], ["O", "4a", 0.1873, 0.3613, 0.2534], ["O", "4a", 0.2067, 0.2203, 0.4773], ["O", "4a", 0.3786, 0.275, 0.0497], ["O", "4a", 0.3898, 0.0179, 0.5479], ["O", "4a", 0.4067, 0.1412, 0.2843], ["O", "4a", 0.4166, 0.4003, 0.7841], ["O", "4a", 0.5408, 0.2868, 0.5082]], "relaxed_in": "r²SCAN+U (U = 1 eV on V)", "starting_structure": "a measured one from the Crystallography Open Database"}, "ground_state": {"method": "r²SCAN+U", "program": "dft", "energy_above_hull_meV_per_atom": 5, "magnetic_order": "antiferromagnetic"}, "notes_on_the_results": {"notes": ["In the calculated order, spins are parallel out to 3.71 Å, and opposed in all of the V2–V2 pairs at 6.34 Å and in all at 7.04 Å. An element's sites are numbered as they come in the structure. The real crystal's pattern can be another.", "It isn't an altermagnet, since a translation takes one spin's atoms to the other's, which makes the two spins' bands the same at every k-point. Of the orders that were searched, the best altermagnet lies 0.7 meV per magnetic atom higher. That compares the best order of each sort on the structure and k-points of the search's rougher runs, and so leaves out what each gains by relaxing."]}}